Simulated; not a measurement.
{"defect": "B in place of Si", "passivant": "H", "place": "3.4 Å into the Si₀.₇₅Ge₀.₂₅ from interface 1, the (001) interface of Si₀.₇₅Ge₀.₂₅ under Si", "stack": "Si₀.₇₅Ge₀.₂₅ on Si(001)", "series": ["H beside an impurity on one Si site of Si₀.₇₅Ge₀.₂₅ (at Si97) in a stack of Si₀.₇₅Ge₀.₂₅ on Si(001), by the impurity", "H beside B on the Si site of Si₀.₇₅Ge₀.₂₅ in a stack of Si₀.₇₅Ge₀.₂₅ on Si(001), by its depth at interface 1, the (001) interface of Si₀.₇₅Ge₀.₂₅ under Si"], "model": "The clean cell has 240 atoms and is 12.2 × 12.2 Å in the plane. It repeats 17 Å of Si₀.₇₅Ge₀.₂₅ and 16 Å of Si, with no vacuum. The cell is a coherent (001) superlattice of 17 Å of Si₀.₇₅Ge₀.₂₅ and 16 Å of Si, with Si's r²SCAN lattice constant in the plane (a = 5.444 Å). The Si₀.₇₅Ge₀.₂₅ is compressed by 0.9%. The alloy is quasi-random, with nearly its mean composition in each plane, and its band edges are those of a small cell that was chosen to match larger random ones'. It was built from the ideal lattices, and r²SCAN relaxed its atoms and, with the alloy ordered, its period.", "method": "Plane-wave PAW DFT in our DFT code, with waves that fade out about a cutoff of 510 eV and end at 561, the one k-point (¼, ¼, ¼) and 0.01 eV of Gaussian smearing. The meta-GGA r²SCAN and the screened hybrid HSE06 each relaxed all the atoms, at a fixed lattice. The learned potential PET-MAD, which knows no charge, relaxed 46 starts of the bare defect and 74 with the passivant, and proposed their forms. Rough neutral single points, and then the relaxed states' orbitals, suggested which charges could be stable with the Fermi level between about -0.3 and 1.1 eV on HSE06's scale below. No charge past ±4 was tried, nor past ±2 in a cell that differs from the clean one only by an O atom or an added H. r²SCAN relaxed the likeliest forms, and any that were built by rule, with the charge 0 or −1 when bare and 0, −1 or −2 with the passivant. In each charge that the bare defect or the passivated one held, it also relaxed any new form among the lowest two that another learned potential found from those forms and 32 or more distortions. For the bare and the passivated defect that search had two rounds, whose starts and forms are counted together, repeats included. The second had more and other distortions, and handed up to twice as many forms to r²SCAN. HSE06 relaxed the lowest of them, and further starts. Each charge's lowest state was then solved again with a free spin and a search for lower electronic states. A charge counts only if it stays at the defect, and its periodic images are removed by this study's own solution of Komsa and Pasquarello's model for layered dielectrics. The single points are only of the charges that HSE06 holds. So small a cell can't show a shallow level. A layer's band edges are calculated apart, in the same functional on a k-mesh, and lined up by the potential at its inner atoms. They are the bulk material's, and lack a thin layer's confinement, though a monolayer's are those of the lone sheet. A crystal's have r²SCAN's shift from spin–orbit coupling, which nothing else has, and a glass's lie in the tails of its bands. No energy has vibrations or temperature.", "known_errors": "Against 10 measured activation energies of H₂'s reaction with dangling bonds and of the H's loss, with zero-point terms, HSE06 was 0.35 eV off on average (16% of their size). That missed our marks, but beat predicting no change between like cases. The others' mean misses were: HISS 0.36 eV (17%), r²SCAN 0.39 eV (18%). At the Si and Ge of a channel, its barriers counted from H₂ in the gas were on average 0.33 eV too low (21%), and its energies to free an H atom 0.48 eV too high (18%). Some of the measured barriers count from H₂ dissolved in the oxide, which could move that first error by 0.1 eV (6%) either way. Those are all in Si, SiGe, SiC or SiO₂, and no other material's, passivant's or step's energy was checked. r²SCAN's anharmonic X–H stretches were on average 2.6% from 12 measured ones, some of them on free surfaces. That failed our check, as it did no better between like cases than predicting no change. Against 10 measured levels of dangling bonds at Si and SiC under SiO₂, HSE06 was 0.58 eV off on average (28% of the gap). That failed our check, as it did no better between like cases than predicting no change. On Si its +1/0 levels were on average 0.31 eV too low (28%), and its 0/−1 levels 0.13 eV too high (12%). On SiC those of a C adatom over a second-layer C, which may not be the measured centre, were 2.01 eV too high (62%). Against 46 measured levels of main-group defects in bulk crystals, placed in the middle of such stacks' channels, HSE06 gave a value for 43, and was 0.13 eV off on average (7% of the gap). That missed our marks, but beat predicting no change between like cases. Against 24 measured levels of transition metals placed likewise, HSE06 was 0.18 eV off on average (13% of the gap). That passed our check. Against 7 measured valence offsets of heterojunctions, HSE06 was 0.12 eV off on average (23% of their size). That missed our marks, but beat predicting no change between like cases. HSE06's isotropic hyperfine couplings were a median of 22% from 9 measured ones. That missed our marks, but beat predicting no change between like cases. This stack's HSE06 barrier for holes from Si₀.₇₅Ge₀.₂₅ into Si, as a mean over its interfaces, is 0.04 eV (21%) over the median of 4 laboratories' measurements. A 4×4 k-mesh moved r²SCAN's formation energies of seven defects by up to 0.03 eV (about 1%) in a stack on Si that is 12 Å wide, and a Si vacancy's by 0.18 eV (about 5%) in one of 11 Å. The search for forms had one round unless the method says two, and it can miss a lower one, above all in a glass. After one round, a harder search put some charge over 0.1 eV lower in r²SCAN in 18 of 70 random defects, by 0.55 eV on average (19% of those formation energies) and up to 1.3. After two, a third round did so in 8 of 50 others, by 0.47 eV on average (23% of those formation energies) and up to 1.0. A state with fewer than two unpaired electrons had our DFT code's light search for lower electronic states, and its standard one lowered none of 180 such states. In 139 defects, VASP's r²SCAN levels on the same structures differed by 0.02 eV on average (0.8% of the first layer's HSE06 gap). In 73 cases drawn at random, a wider search from another seed found a passivated form over 0.1 eV lower in r²SCAN for 21, by up to 3.44 eV (74% of its binding energy). In 69 cases, VASP's r²SCAN binding energy on the same structures differed by 0.03 eV on average (0.5%).", "notes": ["In HSE06's charge −1 and −2 the passivant isn't bonded to B241, as it is in the rest. A level between the two sorts moves the passivant, which may have a barrier.", "The lone interstitial: In HSE06's charge +1 it brings the new bonds Si56–H241 and Si66–H241. In HSE06's charge −1 it brings the new bond Si62–H241.", "Bare: Other charges were tried only in r²SCAN, which gave none that HSE06 took up. This cell can't show a shallow level.", "With the passivant: In HSE06's charge −1 the defect's rebonding has left Ge72 short of a bond, about 4 Å away and 6.1 Å into the Si₀.₇₅Ge₀.₂₅ from interface 1, the (001) interface of Si₀.₇₅Ge₀.₂₅ under Si. A carrier on such an atom counts as staying at the defect, but the place given and the model of the images don't follow it there. ", "With the passivant: At a level outside the gap of Si₀.₇₅Ge₀.₂₅, one of the two charges would in time give its carrier to those bands. It stays at the defect here, since this thin cell's gap is wider or its own atoms hold it."], "conventions": "Edges, levels and orbitals count from each functional's own valence edge of Si₀.₇₅Ge₀.₂₅, where that layer comes nearest to the bare defect, though a lone interstitial inside that layer counts from the edge at its own place. A built-in field makes that edge vary with depth, which moves any energy that changes the charge. A binding energy is what it takes to remove the passivant, and a reaction energy is negative where passivation gives energy off. An energy at an edge or at mid-gap has the Fermi level there in Si₀.₇₅Ge₀.₂₅, and each defect in its lowest held charge. Atoms keep their numbers in the clean stack, added ones follow those, and z runs across the layers. Each near atom is at its periodic image nearest the defect, so a bond may cross the cell's edge. An IAO charge is an atom's charge in our DFT code's intrinsic atomic orbitals.", "band_edges_eV": {"HSE06": {"Si₀.₇₅Ge₀.₂₅": {"valence": 0.0, "conduction": 0.91}, "Si": {"valence": -0.26, "conduction": 0.87}}, "HISS": {"Si₀.₇₅Ge₀.₂₅": {"valence": 0.0, "conduction": 1.17}, "Si": {"valence": -0.28, "conduction": 1.13}}, "TASK": {"Si₀.₇₅Ge₀.₂₅": {"valence": 0.0, "conduction": 0.83}, "Si": {"valence": -0.25, "conduction": 0.76}}, "r²SCAN": {"Si₀.₇₅Ge₀.₂₅": {"valence": 0.0, "conduction": 0.57}, "Si": {"valence": -0.24, "conduction": 0.52}}, "G₀W₀ from HSE06, in the bulk crystal, on HSE06's scale, with no like correction to the defect's levels": {"known_error": "G₀W₀'s edges aren't shown to be better than the hybrids'. It has no vertex terms or vibrations, its gap of Si is 1.41 eV, or 26% over the 1.12 measured at room temperature, and a start from r²SCAN made seven crystals' gaps 6 to 15% narrower.", "Si₀.₇₅Ge₀.₂₅": {"valence": -0.55, "conduction": 0.62}, "Si": {"valence": -0.81, "conduction": 0.6}}}, "binding_energy_eV": {"against a free H atom": {"with both in charge −1": {"HSE06": 0.46, "HISS": 0.3, "r²SCAN": 0.59}, "at the valence edge": {"HSE06": 2.01, "HISS": 2.28, "r²SCAN": 1.88}, "at mid-gap": {"HSE06": 1.56, "HISS": 1.7, "r²SCAN": 1.6}, "at the conduction edge": {"HSE06": 1.1, "HISS": 1.11, "r²SCAN": 1.31}}, "against interstitial H, as found at one place 8.3 Å into the Si₀.₇₅Ge₀.₂₅": {"at the valence edge, where HSE06 gives that the charge +1": {"HSE06": 0.84, "r²SCAN": 0.83}, "at mid-gap, where HSE06 gives that the charge +1": {"HSE06": 0.84, "r²SCAN": 0.77}, "at the conduction edge, where HSE06 gives that the charge −1": {"HSE06": -0.06, "r²SCAN": 0.2}}}, "reaction_energy_at_mid-gap_eV": {"exchanging atoms with H₂ molecules": {"HSE06": 0.71, "HISS": 0.56, "r²SCAN": 0.74}}, "effect on the gap of Si₀.₇₅Ge₀.₂₅": {"bare, it has the charge −1 across the gap, as a fixed charge or an ionised acceptor; with the passivant, it is neutral across the gap": ["HSE06", "HISS", "TASK", "r²SCAN"]}, "lowest_held_charges_as_the_Fermi_level_rises_through_that_gap": {"bare": {"HSE06": ["−1"], "HISS": ["−1"], "TASK": ["−1"], "r²SCAN": ["−1"]}, "passivated": {"HSE06": ["0"], "HISS": ["0"], "TASK": ["0"], "r²SCAN": ["0"]}}, "charge_transition_levels_eV": {"bare": "No deep level was found.", "passivated": {"0/−1, which are never the lowest together in HSE06": {"HSE06": 1.55, "HISS": 1.99, "TASK": 1.57, "r²SCAN": 1.29}, "0/−2": {"HSE06": 0.99, "HISS": 1.31, "TASK": 0.92, "r²SCAN": 0.76}, "−1/−2, which are never the lowest together in HSE06": {"HSE06": 0.42, "HISS": 0.63, "TASK": 0.27, "r²SCAN": 0.22}}}, "agreement_of_the_functionals": {"spread_of_the_binding_energy_at_mid-gap": "0.14 eV, or 9% of HSE06's binding energy", "all_give_the_reaction_with_the_elements_one_sign": true}, "bare_at_mid-gap_in_HSE06": [{"charge": "−1", "net_spin_moment_mu_B": 0, "atoms": [{"atom": "B241", "bonds_angstrom": {"Si82": 2.061, "Si107": 2.08, "Si102": 2.081, "Si87": 2.086}, "bond_angles_degrees": [108.1, 108.7, 109.2, 109.4, 110.4, 111.1], "iao_charge": -0.8}], "new_bonds_angstrom": {"Si82–B241": 2.06, "Si87–B241": 2.09, "Si102–B241": 2.08, "Si107–B241": 2.08}, "largest_move_of_a_host_atom_angstrom": {"within 5 Å": 0.28, "beyond": 0.06}, "included_correction_for_periodic_images_eV": 0.04}], "passivated_in_HSE06": [{"charge": "0", "net_spin_moment_mu_B": 0, "atoms": [{"atom": "B241", "bonds_angstrom": {"H242": 1.34, "Si82": 2.052, "Si107": 2.066, "Si102": 2.067}, "bond_angles_degrees": [102.9, 102.9, 103.6, 114.7, 115.0, 115.3], "iao_charge": -0.61}, {"atom": "H242", "bonds_angstrom": {"B241": 1.34, "Si87": 1.615}, "bond_angles_degrees": [176.4], "iao_charge": -0.03}], "new_bonds_angstrom": {"Si82–B241": 2.05, "Si87–H242": 1.62, "Si102–B241": 2.07, "Si107–B241": 2.07, "B241–H242": 1.34}, "largest_move_of_a_host_atom_angstrom": {"within 5 Å": 0.26, "beyond": 0.06}, "included_correction_for_periodic_images_eV": 0.0, "near_atoms_angstrom": {"B241": [-0.18, 0.52, 0.38], "H242": [0.18, -0.52, -0.38], "Si87": [0.56, -1.74, -1.37], "Si82": [-0.66, 1.96, -1.01], "Si107": [1.53, 0.91, 1.47], "Si102": [-1.78, -0.2, 1.47], "Si94": [1.16, -3.38, 0.18], "Si74": [2.35, -0.95, -2.66], "Si77": [-1.36, -2.18, -2.63], "Si95": [3.43, 1.54, 0.19], "Si114": [2.27, -0.85, 2.89], "Si117": [-1.31, -2.04, 2.91], "Si92": [-3.67, -0.89, 0.19], "Ge72": [-2.48, 1.46, -2.49], "Ge78": [1.09, 2.67, -2.53], "Ge93": [-1.32, 3.9, 0.22], "Si112": [-2.53, 1.51, 2.92], "Si118": [1.11, 2.73, 2.92], "Si104": [2.92, -2.69, 1.57]}}, {"charge": "−1", "net_spin_moment_mu_B": 1, "atoms": [{"atom": "B241", "bonds_angstrom": {"Si82": 2.058, "Si102": 2.06, "Si87": 2.064, "Si107": 2.079}, "bond_angles_degrees": [95.4, 110.5, 111.9, 111.9, 112.7, 113.1], "iao_charge": -0.82}, {"atom": "H242", "bonds_angstrom": {"Si82": 1.566}, "iao_charge": -0.14}, {"atom": "Ge72", "bonds_angstrom": {"Si62": 2.404, "Si90": 2.406, "Ge70": 2.448}, "bond_angles_degrees": [106.5, 106.7, 108.2], "iao_charge": -0.05, "iao_charge_in_the_clean_stack": -0.07}, {"atom": "Si82", "bonds_angstrom": {"H242": 1.566, "B241": 2.058, "Ge93": 2.422, "Ge78": 2.442}, "bond_angles_degrees": [78.8, 79.4, 92.7, 110.1, 122.7, 123.9], "iao_charge": 0.25, "iao_charge_in_the_clean_stack": 0.07}], "new_bonds_angstrom": {"Si82–B241": 2.06, "Si82–H242": 1.57, "Si87–B241": 2.06, "Si102–B241": 2.06, "Si107–B241": 2.08}, "broken_bonds_angstrom": {"Ge72–Si82": 2.78}, "largest_move_of_a_host_atom_angstrom": {"within 5 Å": 0.58, "beyond": 0.06}, "hirshfeld_spins": {"Ge72": 0.27, "Si82": 0.07, "H242": 0.06, "Ge78": 0.05}, "hyperfine_couplings_MHz": [{"atom": "H242", "isotope": "H-1", "isotropic": 180.1, "principal_values": [179.5, 179.8, 181.0]}, {"atom": "Ge72", "isotope": "Ge-73", "isotropic": -114.1, "principal_values": [-145.8, -98.6, -97.9]}, {"atom": "Ge78", "isotope": "Ge-73", "isotropic": -24.5, "principal_values": [-30.7, -21.6, -21.2]}, {"atom": "Ge93", "isotope": "Ge-73", "isotropic": -18.5, "principal_values": [-23.4, -16.3, -15.9]}], "localised_orbitals": [{"eV": 0.57, "spin": "down", "filling": 0.0, "share_on_the_near_atoms": 0.31, "largest_shares": {"Ge72": 0.22, "H242": 0.06, "Si82": 0.06, "Ge78": 0.05}}], "included_correction_for_periodic_images_eV": 0.04}, {"charge": "−2", "net_spin_moment_mu_B": 0, "atoms": [{"atom": "B241", "bonds_angstrom": {"Si102": 2.057, "Si82": 2.058, "Si87": 2.063, "Si107": 2.074}, "bond_angles_degrees": [95.0, 111.2, 111.7, 112.4, 112.6, 112.7], "iao_charge": -0.83}, {"atom": "H242", "bonds_angstrom": {"Si82": 1.63}, "iao_charge": -0.21}], "new_bonds_angstrom": {"Si82–B241": 2.06, "Si82–H242": 1.63, "Si87–B241": 2.06, "Si102–B241": 2.06, "Si107–B241": 2.07}, "largest_move_of_a_host_atom_angstrom": {"within 5 Å": 0.56, "beyond": 0.11}, "localised_orbitals": [{"eV": 0.34, "spin": "both", "filling": 1.0, "share_on_the_near_atoms": 0.52, "largest_shares": {"Ge72": 0.17, "H242": 0.08, "Si82": 0.06, "Ge78": 0.04}}], "included_correction_for_periodic_images_eV": 0.15}], "hydrogen's_vibrations_in_r²SCAN": {"charge": "0", "harmonic_modes_of_its_H_with_all_other_atoms_held_per_cm": [394, 403, 1944], "their_zero_point_energy_eV": {"H": 0.17, "D": 0.12}}, "higher_forms_with_the_passivant": {"charge 0": {"r²SCAN": [{"eV_higher": 0.07, "net_spin_moment_mu_B": 0, "new_bonds_angstrom": {"Si82–H242": 1.61, "Si87–B241": 2.08, "Si102–B241": 2.07, "Si107–B241": 2.07, "B241–H242": 1.33}}, {"eV_higher": 0.32, "net_spin_moment_mu_B": 0, "new_bonds_angstrom": {"Si82–B241": 2.07, "Si87–B241": 2.09, "Si95–H242": 1.57, "Si102–B241": 2.09, "Si107–B241": 2.02, "Si107–H242": 1.62}, "broken_bonds_angstrom": {"Si95–Si107": 3.19}}, {"eV_higher": 0.53, "net_spin_moment_mu_B": 0, "new_bonds_angstrom": {"Si82–B241": 2.06, "Ge84–H242": 1.66, "Si87–B241": 2.09, "Si95–H242": 1.57, "Si102–B241": 2.09, "Si107–B241": 2.08}, "broken_bonds_angstrom": {"Ge84–Si95": 3.17}}]}, "charge −1": {"r²SCAN": [{"eV_higher": 0.14, "net_spin_moment_mu_B": 1, "new_bonds_angstrom": {"Si82–B241": 2.07, "Si87–B241": 2.1, "Si95–H242": 1.6, "Si102–B241": 2.07, "Si107–B241": 2.08}}]}, "charge −2": {"r²SCAN": [{"eV_higher": 0.21, "net_spin_moment_mu_B": 0, "new_bonds_angstrom": {"Si82–B241": 2.07, "Si87–B241": 2.09, "Si95–H242": 1.61, "Si102–B241": 2.06, "Si107–B241": 2.08}}]}}, "run_times": ["r²SCAN relaxation in our DFT code, 30 runs (240 to 241 atoms): 38 to 621 s each on 16 vCPUs (AMD EPYC, Intel Xeon).", "search of the defect's forms with the learned potential PET-MAD, 6 runs (240 to 241 atoms): 118 to 356 s each on 16 vCPUs (AMD EPYC, Intel Xeon).", "r²SCAN single point with a search for lower states in our DFT code, 4 runs (240 to 241 atoms): 121 to 580 s each on 16 vCPUs (AMD EPYC, Intel Xeon).", "r²SCAN rough single points on the proposed forms in our DFT code, 18 runs (240 to 241 atoms): 20 to 146 s each on 16 vCPUs (AMD EPYC, AMD EPYC 9755, Intel Xeon, Intel Xeon 6975P-C).", "r²SCAN relaxation in our DFT code, 30 runs (240 to 241 atoms): 10 to 23 s each on one H100.", "relaxations with a learned potential, and not DFT, 14 runs (240 to 241 atoms): 4 to 13 s each on one shared H100.", "r²SCAN single point with a search for lower states in our DFT code, 4 runs (240 to 241 atoms): 12 to 16 s each on one H100.", "HSE06 relaxation in our DFT code, 7 runs (240 to 241 atoms): 14 to 30 s each on one H200.", "HSE06 single point with a search for lower states in our DFT code, 4 runs (240 to 241 atoms): 34 to 51 s each on one H200.", "HSE06 relaxation in our DFT code, 4 runs (240 to 241 atoms): 19 to 30 s each on one H100.", "HSE06 single point with a search for lower states in our DFT code, 4 runs (240 to 241 atoms): 38 to 45 s each on one H100.", "HISS single point with a search for lower states in our DFT code, 4 runs (240 to 241 atoms): 53 to 85 s each on one H100.", "HISS single point with a search for lower states in our DFT code (240 atoms): 59 s on one H200.", "TASK single point with a search for lower states in our DFT code, 4 runs (240 to 241 atoms): 11 to 14 s each on one H100.", "TASK single point with a search for lower states in our DFT code (240 atoms): 140 s on 16 vCPUs (AMD EPYC).", "r²SCAN displacements of hydrogen in our DFT code (241 atoms): 411 s on 16 vCPUs (AMD EPYC 9755)."]}